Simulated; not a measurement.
{"formula": "ZrFeRhAl", "space_group": "F-43m", "property": "dielectric response", "method": {"name": "PBEsol+U (U = 3.5 eV on Fe) perturbation theory, at 0 K", "program": "dft", "known_error": "In our tests of PBEsol on magnetic insulators, nearly all with a U, the electronic permittivity was typically 17% above the measured one (17 crystals, whose mean errors ran from 5 to 40%), and the static one typically 15% off, mostly too high, and at worst by about 43% (19, many measured at room temperature)."}, "notes": ["The remaining notes are on the crystal's structure and ground state.", "r²SCAN puts the magnetic metals Cr, Fe and Co too low in energy beside many of their compounds, so one that has been made can seem unstable, most of all where that element is among its competing phases.", "r²SCAN can choose the wrong magnetic order, or give one to a crystal that really has none."], "caution": "Some of these results are doubtful; see the notes after them.", "structure": {"cell": {"a": 6.178}, "sites": [["Zr", "4a", 0, 0, 0], ["Fe", "4c", 0.25, 0.25, 0.25], ["Rh", "4d", 0.75, 0.75, 0.75], ["Al", "4b", 0.5, 0.5, 0.5]], "relaxed_in": "r²SCAN", "starting_structure": "a calculated one from the Open Quantum Materials Database"}, "values": {"static_permittivity": null, "electronic_permittivity": null, "ionic_permittivity": null, "refractive_index": null, "principal_refractive_indices": null, "birefringence": null, "reflectance_below_the_gap": null, "electronic_polarisability_Å3_per_formula_unit": null, "static_permittivity_tensor": null, "electronic_permittivity_tensor": null, "born_charges_e": null, "infrared_active_frequencies_cm-1": null, "permittivity_that_each_adds": null, "other_optical_frequencies_cm-1": null, "highest_polar_longitudinal_frequency_cm-1": null}, "ground_state": {"method": "r²SCAN", "program": "dft", "energy_above_hull_meV_per_atom": 93, "magnetic_order": "antiferromagnetic"}, "notes_on_the_results": {"notes": ["Those differ slightly, which adds to the error of any difference between the runs, and can by itself fail a check.", "No permittivity is given. In r²SCAN the gap is under 0.3 eV, so the crystal was relaxed again in PBEsol+U, with a U of 3.5 eV on Fe. These results are for that crystal, and the structure that is given is the one from which it began. The new cell is 4.4% larger. Its largest moment is 2.6 μB, against the ground state's 1.0. In PBEsol+U the crystal has no gap, so it screens a steady field completely.", "The remaining notes are on the crystal's structure and ground state.", "Calculated moments can open a gap as narrow as this crystal's in one that is really a metal, as r²SCAN's do in TaSe₂, though a real gap may also be wider."]}, "run_times": {"this_property": ["r²SCAN+U single point, 7 runs (8 atoms, spin-polarised): from 4 s (49 k-points, light settings) to 16 s (108 k-points) on 4 vCPUs (AMD EPYC), summing to 61 s.", "r²SCAN+U single point (8 atoms, 864 k-points, spin-polarised): 12 s on 16 vCPUs (Intel Xeon).", "r²SCAN+U search for the lowest filling of the orbitals, 2 runs (8 atoms, 25 k-points, spin-polarised, light settings): 5 to 22 s each on 4 vCPUs (AMD EPYC).", "r²SCAN+U relaxation (8 atoms, 392 k-points, spin-polarised, 6 steps): 18 s on 16 vCPUs (Intel Xeon).", "r²SCAN+U single point (8 atoms, 49 k-points, spin-polarised, light settings): 8 s on 4 vCPUs (AMD EPYC).", "PBEsol+U single point, 9 runs (8 atoms, spin-polarised): from 4 s (49 k-points, light settings) to 17 s (864 k-points) on 4 vCPUs (AMD EPYC), summing to 87 s.", "PBEsol+U search for the lowest filling of the orbitals, 2 runs (8 atoms, 25 k-points, spin-polarised, light settings): 3 to 7 s each on 4 vCPUs (AMD EPYC).", "PBEsol+U relaxation (8 atoms, 392 k-points, spin-polarised, 5 steps): 19 s on 16 vCPUs (Intel Xeon).", "PBEsol+U single point with band energies (8 atoms, 864 k-points, bands at 180 k-points, spin-polarised): 20 s on 16 vCPUs (Intel Xeon).", "Together these used 31 vCPU-minutes."]}}